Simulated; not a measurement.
{"formula": "IrZn3", "space_group": "I4/mmm", "property": "plasma frequency and Fermi velocity", "method": {"name": "r²SCAN", "program": "The DFT code and BoltzTraP2 26.3.1", "known_error": "In our tests on 28 metals, its plasma frequencies missed the measured ones by 13% in the median and were mostly too high, most of all in the magnets Fe and FeSn, at 1.7 and 2.6 times the measured."}, "notes": ["BoltzTraP2 interpolated the bands from 330 irreducible k-points. The sums over the Fermi surface are at 300 K, without spin–orbit coupling. The plasma frequency is Drude's, unscreened. All electrons are taken to have one mean free path λ, which isn't calculated. Correlations that make electrons heavier are left out."], "values": {"plasma_frequency_eV": 5.43, "rms_fermi_velocity_1e5_m_per_s": 7.08, "resistivity_times_mean_free_path_1e-16_ohm_m2": 12.2, "lowest_plasma_frequency_eV": 5.42, "highest_plasma_frequency_eV": 5.45, "resistivity_times_mean_free_path_along_best_axis_1e-16_ohm_m2": 11.5, "resistivity_times_mean_free_path_along_worst_axis_1e-16_ohm_m2": 12.6}, "structure": {"cell": {"a": 3.675, "c": 8.043}, "sites": [["Ir", "2a", 0, 0, 0], ["Zn", "2b", 0, 0, 0.5], ["Zn", "4d", 0, 0.5, 0.25]], "relaxed_in": "r²SCAN", "starting_structure": "a calculated one from the Materials Project"}, "ground_state": {"method": "r²SCAN", "program": "dft", "energy_above_hull_meV_per_atom": 13, "magnetic_order": "none"}, "notes_on_the_results": {"notes": ["The plasma frequency is 5.42 eV in the ab plane and 5.45 along c, with a root mean square of 5.43. On their own k-mesh, these sums have 0.31 states per eV and atom at the Fermi level.", "The resistivity times λ is 12.6 × 10⁻¹⁶ Ω m² in the ab plane and 11.5 along c, with a harmonic mean of 12.2."]}, "run_times": {"this_property": ["r²SCAN single point with band energies, 3 runs (4 atoms, 864 k-points): from 8 s (bands at 153 k-points) to 12 s (bands at 330 k-points) on 4 vCPUs (AMD EPYC), summing to 30 s.", "BoltzTraP2, band interpolation and Boltzmann transport, 2 runs (4 atoms, 3 bands): 8 s (153 irreducible k-points) and 8 s (330 irreducible k-points) on 4 vCPUs (Intel Xeon).", "Together these used 3.1 vCPU-minutes."]}}